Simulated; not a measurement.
{"formula": "VNi2Pt", "space_group": "I-4m2", "property": "electric field gradients and quadrupole couplings", "method": {"name": "r²SCAN", "program": "our DFT code", "known_error": "These runs use our DFT code's usual PAW data, as the ground state did."}, "notes": ["The gradients are for atoms at rest. Vzz is the tensor's principal value of largest size. A coupling is the size of eQVzz/h, for the isotope's tabulated quadrupole moment Q (Stone, IAEA, INDC(NDS)-0833, 2021). A site's number counts its element's sites in the structure's order.", "Spin–orbit coupling is left out, which can move the gradients at and beside Pt. In our tests it moved some heavy elements' by next to nothing, and Bi's in Bi₂Se₃ by over half.", "We haven't compared a gradient at Pt with measurement, so the known error doesn't cover it.", "The gradients are those of the magnetic state, whose order, uneven filling of the orbitals or slight distortion can give a site a gradient or an asymmetry that the structure's symmetry forbids. Where it makes a site's atoms differ, the largest is given. An NQR line leaves out the hyperfine field of that order, which would split it."], "caution": "Some of these results are doubtful; see the notes after them.", "values": {"sites": {"V": {"Vzz_1e21_V_per_m2": 0.11, "asymmetry": 0.71, "isotope": "51V", "quadrupole_coupling_size_MHz": 0.132, "highest_NQR_line_MHz": 0.027}, "Ni1": {"Vzz_1e21_V_per_m2": -4.46, "asymmetry": 0.05, "isotope": "61Ni", "quadrupole_coupling_size_MHz": 17.5, "highest_NQR_line_MHz": 8.75}, "Ni2": {"Vzz_1e21_V_per_m2": -0.07, "asymmetry": 0.17, "isotope": "61Ni", "quadrupole_coupling_size_MHz": 0.256, "highest_NQR_line_MHz": 0.129}, "Pt": {"Vzz_1e21_V_per_m2": -1.87, "asymmetry": 0.01, "Vzz_axis": "along c"}}}, "structure": {"cell": {"a": 3.623, "c": 7.438}, "sites": [["V", "2a", 0, 0, 0], ["Ni", "2b", 0, 0, 0.5], ["Ni", "2c", 0, 0.5, 0.25], ["Pt", "2d", 0, 0.5, 0.75]], "relaxed_in": "r²SCAN", "starting_structure": "a calculated one from the Alexandria database"}, "ground_state": {"method": "r²SCAN", "program": "our DFT code", "energy_above_hull_meV_per_atom": 0, "magnetic_order": "antiferromagnetic"}, "notes_on_the_results": {"notes": ["By Löwdin's projections in our DFT code, Pt's d orbitals hold 8.92 electrons, and dxy + dx²−y² − (dxz + dyz)/2 − dz² is +0.03, with z along the axis of Vzz. These counts move charge from anions to cations, so they compare only between sites with like neighbours, and to about 0.03 electron. A positive imbalance makes Vzz more positive, but uneven p orbitals, which aren't counted, often outweigh it.", "The gradient at Pt is what is left of large parts that cancel.", "The gradient at Ni1 and Ni2 is less sure than the known error says. In our repeats of gradients over 0.3 × 10²¹ V/m² that passed our other checks, our DFT code's and VASP's sizes differed by over a quarter at 17 of 48 sites of Ni, against 4% of the sites of most other elements.", "At V, Ni1 and Ni2, a coarser mesh of k-points may change the gradient by up to a quarter, or by 0.04 × 10²¹ V/m² where it is small.", "The remaining notes are on the crystal's structure and ground state.", "Only some starts reach its moments, and DFT often gives such a metal moments that the real one lacks, so this one's may not be real."]}, "run_times": {"this_property": ["Our DFT code, r²SCAN single point with electric field gradients (8 atoms, 4,212 k-points, spin-polarised): 2.6 min on 16 vCPUs (Intel Xeon).", "Our DFT code, r²SCAN single point with electric field gradients on a coarser k-mesh as a check (8 atoms, 1,960 k-points, spin-polarised): 95 s on 16 vCPUs (Intel Xeon).", "Our DFT code, r²SCAN single point (8 atoms, 2,400 k-points, spin-polarised): 96 s on 16 vCPUs (AMD EPYC).", "Together these used 93 vCPU-minutes."]}}